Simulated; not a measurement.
{"formula": "Mo8O23", "space_group": "P2/c", "property": "infrared spectrum", "method": {"name": "r²SCAN+U (U = 2.7 eV on Mo), from the harmonic vibrations at Γ and the Born charges, with those charges from Berry phases, and with the electronic permittivity in PBEsol+U (U = 4.38 eV on Mo)", "program": "dft", "known_error": "In our tests of r²SCAN on 200 measured infrared and Raman lines of 41 crystals, half of the frequencies were within 1.6% and nine in ten within 7%, soft ones worst, but no intensity was compared with a measurement; none of those tests was on a magnet."}, "notes": ["By symmetry, the optical modes are 45Ag + 45Bg, seen in Raman spectra alone; and 47Au + 46Bu, seen in infrared spectra alone.", "Only a few kinds of bond are examined in naming a mode's motion, so it may also stretch others.", "The lines are at their harmonic, transverse frequencies. Stability away from Γ wasn't calculated. Intensities are areas, averaged over directions and for a mole of the formula as it's written. A relative one has the largest as 100, and is null where symmetry forbids the line. Brackets give the direction of the field that is absorbed. Only the main shares of the kinetic energy are given.", "The remaining notes are on the crystal's structure and ground state.", "r²SCAN+U can choose the wrong magnetic order, or give one to a crystal that really has none."], "caution": "Some of these results are doubtful; see the notes after them.", "structure": {"cell": {"a": 13.435, "b": 4.057, "c": 17.023, "beta": 106.37}, "sites": [["Mo", "4g", 0.0653, 0.0851, 0.4179], ["Mo", "4g", 0.1836, 0.0825, 0.7455], ["Mo", "4g", 0.3156, 0.088, 0.0804], ["Mo", "4g", 0.445, 0.0913, 0.9029], ["O", "2a", 0, 0, 0], ["O", "4g", 0.0656, -0.0065, 0.1644], ["O", "4g", 0.0671, 0.4967, 0.9158], ["O", "4g", 0.1298, -0.007, 0.3297], ["O", "4g", 0.1917, 0.4975, 0.2454], ["O", "4g", 0.2006, -0.0033, 0.4969], ["O", "4g", 0.2627, 0.0148, 0.1646], ["O", "4g", 0.3205, 0.4917, 0.5776], ["O", "4g", 0.326, -0.0107, 0.3274], ["O", "4g", 0.4106, 0.0025, 0.0038], ["O", "4g", 0.4469, 0.4877, 0.4074], ["O", "4g", 0.4573, -0.0103, 0.1515]], "relaxed_in": "r²SCAN+U (U = 2.7 eV on Mo)", "starting_structure": "a measured one from the Crystallography Open Database"}, "values": {"infrared_active_lines": 93, "strongest_line_cm-1": 657, "its_intensity_km_per_mol": 14926, "total_intensity_km_per_mol": 61766, "highest_polar_longitudinal_frequency_cm-1": 1011, "lines": [{"frequency_cm-1": 51, "symmetry": "Bu (⊥ b)", "relative_intensity": 0, "raman_active": false, "kinetic_energy": "Mo 67%, O 33%"}, {"frequency_cm-1": 63, "symmetry": "Au (∥ b)", "relative_intensity": 0, "raman_active": false, "kinetic_energy": "O 55%, Mo 45%"}, {"frequency_cm-1": 70, "symmetry": "Ag", "relative_intensity": null, "raman_active": true, "kinetic_energy": "Mo 68%, O 32%"}, {"frequency_cm-1": 74, "symmetry": "Au (∥ b)", "relative_intensity": 0, "raman_active": false, "kinetic_energy": "Mo 70%, O 30%"}, {"frequency_cm-1": 76, "symmetry": "Ag", "relative_intensity": null, "raman_active": true, "kinetic_energy": "Mo 72%, O 28%"}, {"frequency_cm-1": 77, "symmetry": "Au (∥ b)", "relative_intensity": 0, "raman_active": false, "kinetic_energy": "Mo 68%, O 32%"}, {"frequency_cm-1": 79, "symmetry": "Bg", "relative_intensity": null, "raman_active": true, "kinetic_energy": "Mo 70%, O 30%"}, {"frequency_cm-1": 79, "symmetry": "Bu (⊥ b)", "relative_intensity": 0, "raman_active": false, "kinetic_energy": "Mo 69%, O 31%"}, {"frequency_cm-1": 85, "symmetry": "Bg", "relative_intensity": null, "raman_active": true, "kinetic_energy": "Mo 70%, O 30%"}, {"frequency_cm-1": 87, "symmetry": "Ag", "relative_intensity": null, "raman_active": true, "kinetic_energy": "Mo 70%, O 30%"}, {"frequency_cm-1": 87, "symmetry": "Au (∥ b)", "relative_intensity": 0, "raman_active": false, "kinetic_energy": "O 64%, Mo 36%"}, {"frequency_cm-1": 92, "symmetry": "Bu (⊥ b)", "relative_intensity": 0, "raman_active": false, "kinetic_energy": "Mo 68%, O 32%"}, {"frequency_cm-1": 99, "symmetry": "Bg", "relative_intensity": null, "raman_active": true, "kinetic_energy": "Mo 68%, O 32%"}, {"frequency_cm-1": 102, "symmetry": "Bu (⊥ b)", "relative_intensity": 2, "raman_active": false, "kinetic_energy": "Mo 66%, O 34%"}, {"frequency_cm-1": 103, "symmetry": "Au (∥ b)", "relative_intensity": 0, "raman_active": false, "kinetic_energy": "Mo 69%, O 31%"}, {"frequency_cm-1": 109, "symmetry": "Au (∥ b)", "relative_intensity": 0, "raman_active": false, "kinetic_energy": "Mo 65%, O 35%"}, {"frequency_cm-1": 111, "symmetry": "Bg", "relative_intensity": null, "raman_active": true, "kinetic_energy": "Mo 66%, O 34%"}, {"frequency_cm-1": 114, "symmetry": "Ag", "relative_intensity": null, "raman_active": true, "kinetic_energy": "Mo 65%, O 35%"}, {"frequency_cm-1": 117, "symmetry": "Bg", "relative_intensity": null, "raman_active": true, "kinetic_energy": "Mo 63%, O 37%"}, {"frequency_cm-1": 121, "symmetry": "Ag", "relative_intensity": null, "raman_active": true, "kinetic_energy": "Mo 68%, O 32%"}, {"frequency_cm-1": 135, "symmetry": "Bu (⊥ b)", "relative_intensity": 1, "raman_active": false, "kinetic_energy": "Mo 67%, O 33%"}, {"frequency_cm-1": 136, "symmetry": "Au (∥ b)", "relative_intensity": 0, "raman_active": false, "kinetic_energy": "Mo 65%, O 35%"}, {"frequency_cm-1": 138, "symmetry": "Bg", "relative_intensity": null, "raman_active": true, "kinetic_energy": "Mo 67%, O 33%"}, {"frequency_cm-1": 143, "symmetry": "Ag", "relative_intensity": null, "raman_active": true, "kinetic_energy": "O 54%, Mo 46%"}, {"frequency_cm-1": 148, "symmetry": "Au (∥ b)", "relative_intensity": 0, "raman_active": false, "kinetic_energy": "Mo 66%, O 34%"}, {"frequency_cm-1": 162, "symmetry": "Bg", "relative_intensity": null, "raman_active": true, "kinetic_energy": "Mo 60%, O 40%"}, {"frequency_cm-1": 164, "symmetry": "Bu (⊥ b)", "relative_intensity": 1, "raman_active": false, "kinetic_energy": "O 81%, Mo 19%"}, {"frequency_cm-1": 165, "symmetry": "Ag", "relative_intensity": null, "raman_active": true, "kinetic_energy": "Mo 54%, O 46%"}, {"frequency_cm-1": 170, "symmetry": "Bu (⊥ b)", "relative_intensity": 3, "raman_active": false, "kinetic_energy": "Mo 61%, O 39%"}, {"frequency_cm-1": 183, "symmetry": "Bu (⊥ b)", "relative_intensity": 2, "raman_active": false, "kinetic_energy": "O 54%, Mo 46%"}, {"frequency_cm-1": 186, "symmetry": "Bg", "relative_intensity": null, "raman_active": true, "kinetic_energy": "O 66%, Mo 34%"}, {"frequency_cm-1": 186, "symmetry": "Ag", "relative_intensity": null, "raman_active": true, "kinetic_energy": "O 54%, Mo 46%"}, {"frequency_cm-1": 188, "symmetry": "Au (∥ b)", "relative_intensity": 0, "raman_active": false, "kinetic_energy": "Mo 52%, O 48%"}, {"frequency_cm-1": 196, "symmetry": "Ag", "relative_intensity": null, "raman_active": true, "kinetic_energy": "O 51%, Mo 49%"}, {"frequency_cm-1": 200, "symmetry": "Bg", "relative_intensity": null, "raman_active": true, "kinetic_energy": "O 61%, Mo 39%"}, {"frequency_cm-1": 206, "symmetry": "Bg", "relative_intensity": null, "raman_active": true, "kinetic_energy": "O 60%, Mo 40%"}, {"frequency_cm-1": 206, "symmetry": "Ag", "relative_intensity": null, "raman_active": true, "kinetic_energy": "O 52%, Mo 48%"}, {"frequency_cm-1": 212, "symmetry": "Au (∥ b)", "relative_intensity": 0, "raman_active": false, "kinetic_energy": "O 62%, Mo 38%"}, {"frequency_cm-1": 213, "symmetry": "Bu (⊥ b)", "relative_intensity": 3, "raman_active": false, "kinetic_energy": "O 56%, Mo 44%"}, {"frequency_cm-1": 218, "symmetry": "Ag", "relative_intensity": null, "raman_active": true, "kinetic_energy": "O 69%, Mo 31%"}, {"frequency_cm-1": 220, "symmetry": "Bu (⊥ b)", "relative_intensity": 1, "raman_active": false, "kinetic_energy": "O 95%"}, {"frequency_cm-1": 221, "symmetry": "Bg", "relative_intensity": null, "raman_active": true, "kinetic_energy": "O 76%, Mo 24%"}, {"frequency_cm-1": 224, "symmetry": "Bu (⊥ b)", "relative_intensity": 4, "raman_active": false, "kinetic_energy": "O 95%"}, {"frequency_cm-1": 224, "symmetry": "Au (∥ b)", "relative_intensity": 0, "raman_active": false, "kinetic_energy": "O 92%"}, {"frequency_cm-1": 228, "symmetry": "Ag", "relative_intensity": null, "raman_active": true, "kinetic_energy": "O 91%"}, {"frequency_cm-1": 229, "symmetry": "Ag", "relative_intensity": null, "raman_active": true, "kinetic_energy": "O 87%"}, {"frequency_cm-1": 230, "symmetry": "Au (∥ b)", "relative_intensity": 0, "raman_active": false, "kinetic_energy": "O 87%"}, {"frequency_cm-1": 232, "symmetry": "Bg", "relative_intensity": null, "raman_active": true, "kinetic_energy": "O 78%, Mo 22%"}, {"frequency_cm-1": 233, "symmetry": "Au (∥ b)", "relative_intensity": 0, "raman_active": false, "kinetic_energy": "O 73%, Mo 27%"}, {"frequency_cm-1": 234, "symmetry": "Bu (⊥ b)", "relative_intensity": 0, "raman_active": false, "kinetic_energy": "O 81%, Mo 19%"}, {"frequency_cm-1": 235, "symmetry": "Ag", "relative_intensity": null, "raman_active": true, "kinetic_energy": "O 80%, Mo 20%"}, {"frequency_cm-1": 238, "symmetry": "Bg", "relative_intensity": null, "raman_active": true, "kinetic_energy": "O 87%"}, {"frequency_cm-1": 240, "symmetry": "Au (∥ b)", "relative_intensity": 0, "raman_active": false, "kinetic_energy": "O 77%, Mo 23%"}, {"frequency_cm-1": 240, "symmetry": "Bu (⊥ b)", "relative_intensity": 2, "raman_active": false, "kinetic_energy": "O 84%, Mo 16%"}, {"frequency_cm-1": 241, "symmetry": "Bg", "relative_intensity": null, "raman_active": true, "kinetic_energy": "O 85%"}, {"frequency_cm-1": 243, "symmetry": "Ag", "relative_intensity": null, "raman_active": true, "kinetic_energy": "O 77%, Mo 23%"}, {"frequency_cm-1": 243, "symmetry": "Bu (⊥ b)", "relative_intensity": 5, "raman_active": false, "kinetic_energy": "O 89%"}, {"frequency_cm-1": 246, "symmetry": "Au (∥ b)", "relative_intensity": 0, "raman_active": false, "kinetic_energy": "O 88%"}, {"frequency_cm-1": 247, "symmetry": "Au (∥ b)", "relative_intensity": 0, "raman_active": false, "kinetic_energy": "O 87%"}, {"frequency_cm-1": 250, "symmetry": "Bg", "relative_intensity": null, "raman_active": true, "kinetic_energy": "O 90%"}, {"frequency_cm-1": 250, "symmetry": "Bu (⊥ b)", "relative_intensity": 2, "raman_active": false, "kinetic_energy": "O 84%, Mo 16%"}, {"frequency_cm-1": 252, "symmetry": "Ag", "relative_intensity": null, "raman_active": true, "kinetic_energy": "O 92%"}, {"frequency_cm-1": 259, "symmetry": "Bg", "relative_intensity": null, "raman_active": true, "kinetic_energy": "O 89%"}, {"frequency_cm-1": 260, "symmetry": "Au (∥ b)", "relative_intensity": 0, "raman_active": false, "kinetic_energy": "O 93%"}, {"frequency_cm-1": 261, "symmetry": "Bg", "relative_intensity": null, "raman_active": true, "kinetic_energy": "O 84%, Mo 16%"}, {"frequency_cm-1": 264, "symmetry": "Ag", "relative_intensity": null, "raman_active": true, "kinetic_energy": "O 81%, Mo 19%"}, {"frequency_cm-1": 269, "symmetry": "Bu (⊥ b)", "relative_intensity": 0, "raman_active": false, "kinetic_energy": "O 90%"}, {"frequency_cm-1": 272, "symmetry": "Ag", "relative_intensity": null, "raman_active": true, "kinetic_energy": "O 88%"}, {"frequency_cm-1": 278, "symmetry": "Ag", "relative_intensity": null, "raman_active": true, "kinetic_energy": "O 87%"}, {"frequency_cm-1": 279, "symmetry": "Bg", "relative_intensity": null, "raman_active": true, "kinetic_energy": "O 86%"}, {"frequency_cm-1": 281, "symmetry": "Au (∥ b)", "relative_intensity": 0, "raman_active": false, "kinetic_energy": "O 90%"}, {"frequency_cm-1": 283, "symmetry": "Bu (⊥ b)", "relative_intensity": 3, "raman_active": false, "kinetic_energy": "O 74%, Mo 26%"}, {"frequency_cm-1": 287, "symmetry": "Ag", "relative_intensity": null, "raman_active": true, "kinetic_energy": "O 84%, Mo 16%"}, {"frequency_cm-1": 292, "symmetry": "Au (∥ b)", "relative_intensity": 0, "raman_active": false, "kinetic_energy": "O 90%"}, {"frequency_cm-1": 295, "symmetry": "Bu (⊥ b)", "relative_intensity": 3, "raman_active": false, "kinetic_energy": "O 85%, Mo 15%"}, {"frequency_cm-1": 296, "symmetry": "Bu (⊥ b)", "relative_intensity": 2, "raman_active": false, "kinetic_energy": "O 91%"}, {"frequency_cm-1": 298, "symmetry": "Bg", "relative_intensity": null, "raman_active": true, "kinetic_energy": "O 87%"}, {"frequency_cm-1": 299, "symmetry": "Au (∥ b)", "relative_intensity": 0, "raman_active": false, "kinetic_energy": "O 81%, Mo 19%"}, {"frequency_cm-1": 305, "symmetry": "Au (∥ b)", "relative_intensity": 0, "raman_active": false, "kinetic_energy": "O 94%"}, {"frequency_cm-1": 310, "symmetry": "Au (∥ b)", "relative_intensity": 0, "raman_active": false, "kinetic_energy": "O 80%, Mo 20%"}, {"frequency_cm-1": 311, "symmetry": "Bu (⊥ b)", "relative_intensity": 8, "raman_active": false, "kinetic_energy": "O 85%"}, {"frequency_cm-1": 313, "symmetry": "Bg", "relative_intensity": null, "raman_active": true, "kinetic_energy": "O 86%"}, {"frequency_cm-1": 314, "symmetry": "Bg", "relative_intensity": null, "raman_active": true, "kinetic_energy": "O 90%"}, {"frequency_cm-1": 315, "symmetry": "Ag", "relative_intensity": null, "raman_active": true, "kinetic_energy": "O 81%, Mo 19%"}, {"frequency_cm-1": 318, "symmetry": "Bu (⊥ b)", "relative_intensity": 5, "raman_active": false, "kinetic_energy": "O 83%, Mo 17%"}, {"frequency_cm-1": 321, "symmetry": "Bg", "relative_intensity": null, "raman_active": true, "kinetic_energy": "O 83%, Mo 17%"}, {"frequency_cm-1": 321, "symmetry": "Ag", "relative_intensity": null, "raman_active": true, "kinetic_energy": "O 82%, Mo 18%"}, {"frequency_cm-1": 322, "symmetry": "Au (∥ b)", "relative_intensity": 0, "raman_active": false, "kinetic_energy": "O 87%"}, {"frequency_cm-1": 322, "symmetry": "Bu (⊥ b)", "relative_intensity": 0, "raman_active": false, "kinetic_energy": "O 90%"}, {"frequency_cm-1": 323, "symmetry": "Au (∥ b)", "relative_intensity": 0, "raman_active": false, "kinetic_energy": "O 81%, Mo 19%"}, {"frequency_cm-1": 326, "symmetry": "Bu (⊥ b)", "relative_intensity": 0, "raman_active": false, "kinetic_energy": "O 90%"}, {"frequency_cm-1": 327, "symmetry": "Ag", "relative_intensity": null, "raman_active": true, "kinetic_energy": "O 81%, Mo 19%"}, {"frequency_cm-1": 327, "symmetry": "Bg", "relative_intensity": null, "raman_active": true, "kinetic_energy": "O 90%"}, {"frequency_cm-1": 330, "symmetry": "Bg", "relative_intensity": null, "raman_active": true, "kinetic_energy": "O 75%, Mo 25%"}, {"frequency_cm-1": 333, "symmetry": "Ag", "relative_intensity": null, "raman_active": true, "kinetic_energy": "O 90%"}, {"frequency_cm-1": 334, "symmetry": "Au (∥ b)", "relative_intensity": 0, "raman_active": false, "kinetic_energy": "O 84%, Mo 16%"}, {"frequency_cm-1": 334, "symmetry": "Bu (⊥ b)", "relative_intensity": 11, "raman_active": false, "kinetic_energy": "O 87%"}, {"frequency_cm-1": 337, "symmetry": "Au (∥ b)", "relative_intensity": 0, "raman_active": false, "kinetic_energy": "O 76%, Mo 24%"}, {"frequency_cm-1": 339, "symmetry": "Bg", "relative_intensity": null, "raman_active": true, "kinetic_energy": "O 87%"}, {"frequency_cm-1": 339, "symmetry": "Ag", "relative_intensity": null, "raman_active": true, "kinetic_energy": "O 83%, Mo 17%"}, {"frequency_cm-1": 341, "symmetry": "Bu (⊥ b)", "relative_intensity": 1, "raman_active": false, "kinetic_energy": "O 87%"}, {"frequency_cm-1": 346, "symmetry": "Au (∥ b)", "relative_intensity": 0, "raman_active": false, "kinetic_energy": "O 86%"}, {"frequency_cm-1": 347, "symmetry": "Bu (⊥ b)", "relative_intensity": 16, "raman_active": false, "kinetic_energy": "O 81%, Mo 19%"}, {"frequency_cm-1": 348, "symmetry": "Ag", "relative_intensity": null, "raman_active": true, "kinetic_energy": "O 80%, Mo 20%"}, {"frequency_cm-1": 348, "symmetry": "Au (∥ b)", "relative_intensity": 1, "raman_active": false, "kinetic_energy": "O 76%, Mo 24%"}, {"frequency_cm-1": 349, "symmetry": "Bg", "relative_intensity": null, "raman_active": true, "kinetic_energy": "O 78%, Mo 22%"}, {"frequency_cm-1": 350, "symmetry": "Bu (⊥ b)", "relative_intensity": 3, "raman_active": false, "kinetic_energy": "O 84%, Mo 16%"}, {"frequency_cm-1": 356, "symmetry": "Ag", "relative_intensity": null, "raman_active": true, "kinetic_energy": "O 76%, Mo 24%"}, {"frequency_cm-1": 360, "symmetry": "Bg", "relative_intensity": null, "raman_active": true, "kinetic_energy": "O 61%, Mo 39%"}, {"frequency_cm-1": 362, "symmetry": "Ag", "relative_intensity": null, "raman_active": true, "kinetic_energy": "O 66%, Mo 34%"}, {"frequency_cm-1": 364, "symmetry": "Bg", "relative_intensity": null, "raman_active": true, "kinetic_energy": "O 73%, Mo 27%"}, {"frequency_cm-1": 366, "symmetry": "Au (∥ b)", "relative_intensity": 0, "raman_active": false, "kinetic_energy": "O 79%, Mo 21%"}, {"frequency_cm-1": 366, "symmetry": "Bu (⊥ b)", "relative_intensity": 4, "raman_active": false, "kinetic_energy": "O 76%, Mo 24%"}, {"frequency_cm-1": 375, "symmetry": "Bu (⊥ b)", "relative_intensity": 2, "raman_active": false, "kinetic_energy": "O 71%, Mo 29%"}, {"frequency_cm-1": 375, "symmetry": "Au (∥ b)", "relative_intensity": 3, "raman_active": false, "kinetic_energy": "O 80%, Mo 20%"}, {"frequency_cm-1": 377, "symmetry": "Bu (⊥ b)", "relative_intensity": 2, "raman_active": false, "kinetic_energy": "O 75%, Mo 25%"}, {"frequency_cm-1": 379, "symmetry": "Ag", "relative_intensity": null, "raman_active": true, "kinetic_energy": "O 56%, Mo 44%"}, {"frequency_cm-1": 383, "symmetry": "Bg", "relative_intensity": null, "raman_active": true, "kinetic_energy": "O 56%, Mo 44%"}, {"frequency_cm-1": 387, "symmetry": "Bu (⊥ b)", "relative_intensity": 2, "raman_active": false, "kinetic_energy": "Mo 59%, O 41%"}, {"frequency_cm-1": 398, "symmetry": "Bg", "relative_intensity": null, "raman_active": true, "kinetic_energy": "Mo 54%, O 46%"}, {"frequency_cm-1": 401, "symmetry": "Au (∥ b)", "relative_intensity": 2, "raman_active": false, "kinetic_energy": "O 60%, Mo 40%"}, {"frequency_cm-1": 402, "symmetry": "Ag", "relative_intensity": null, "raman_active": true, "kinetic_energy": "O 58%, Mo 42%"}, {"frequency_cm-1": 407, "symmetry": "Bg", "relative_intensity": null, "raman_active": true, "kinetic_energy": "O 53%, Mo 47%"}, {"frequency_cm-1": 429, "symmetry": "Ag", "relative_intensity": null, "raman_active": true, "kinetic_energy": "O 63%, Mo 37%"}, {"frequency_cm-1": 439, "symmetry": "Bg", "relative_intensity": null, "raman_active": true, "kinetic_energy": "O 65%, Mo 35%"}, {"frequency_cm-1": 440, "symmetry": "Au (∥ b)", "relative_intensity": 0, "raman_active": false, "kinetic_energy": "O 80%, Mo 20%"}, {"frequency_cm-1": 447, "symmetry": "Bu (⊥ b)", "relative_intensity": 0, "raman_active": false, "kinetic_energy": "O 75%, Mo 25%"}, {"frequency_cm-1": 450, "symmetry": "Au (∥ b)", "relative_intensity": 0, "raman_active": false, "kinetic_energy": "O 80%, Mo 20%"}, {"frequency_cm-1": 452, "symmetry": "Bu (⊥ b)", "relative_intensity": 0, "raman_active": false, "kinetic_energy": "O 78%, Mo 22%"}, {"frequency_cm-1": 457, "symmetry": "Ag", "relative_intensity": null, "raman_active": true, "kinetic_energy": "O 82%, Mo 18%"}, {"frequency_cm-1": 459, "symmetry": "Bg", "relative_intensity": null, "raman_active": true, "kinetic_energy": "O 80%, Mo 20%"}, {"frequency_cm-1": 464, "symmetry": "Au (∥ b)", "relative_intensity": 0, "raman_active": false, "kinetic_energy": "O 67%, Mo 33%"}, {"frequency_cm-1": 479, "symmetry": "Ag", "relative_intensity": null, "raman_active": true, "kinetic_energy": "O 60%, Mo 40%"}, {"frequency_cm-1": 514, "symmetry": "Bg", "relative_intensity": null, "raman_active": true, "kinetic_energy": "O 95%"}, {"frequency_cm-1": 520, "symmetry": "Ag", "relative_intensity": null, "raman_active": true, "kinetic_energy": "O 95%"}, {"frequency_cm-1": 554, "symmetry": "Bu (⊥ b)", "relative_intensity": 13, "raman_active": false, "kinetic_energy": "O 78%, Mo 22%", "motion": "stretches Mo–O"}, {"frequency_cm-1": 562, "symmetry": "Au (∥ b)", "relative_intensity": 0, "raman_active": false, "kinetic_energy": "O 86%", "motion": "stretches Mo–O"}, {"frequency_cm-1": 589, "symmetry": "Bu (⊥ b)", "relative_intensity": 60, "raman_active": false, "kinetic_energy": "O 88%", "motion": "stretches Mo–O"}, {"frequency_cm-1": 605, "symmetry": "Au (∥ b)", "relative_intensity": 0, "raman_active": false, "kinetic_energy": "O 83%, Mo 17%", "motion": "stretches Mo–O"}, {"frequency_cm-1": 653, "symmetry": "Ag", "relative_intensity": null, "raman_active": true, "kinetic_energy": "O 91%", "motion": "stretches Mo–O"}, {"frequency_cm-1": 657, "symmetry": "Bu (⊥ b)", "relative_intensity": 100, "raman_active": false, "kinetic_energy": "O 95%", "motion": "stretches Mo–O"}, {"frequency_cm-1": 663, "symmetry": "Bg", "relative_intensity": null, "raman_active": true, "kinetic_energy": "O 93%", "motion": "stretches Mo–O"}, {"frequency_cm-1": 665, "symmetry": "Au (∥ b)", "relative_intensity": 0, "raman_active": false, "kinetic_energy": "O 93%", "motion": "stretches Mo–O"}, {"frequency_cm-1": 668, "symmetry": "Ag", "relative_intensity": null, "raman_active": true, "kinetic_energy": "O 93%", "motion": "stretches Mo–O"}, {"frequency_cm-1": 680, "symmetry": "Bu (⊥ b)", "relative_intensity": 44, "raman_active": false, "kinetic_energy": "O 92%", "motion": "stretches Mo–O"}, {"frequency_cm-1": 681, "symmetry": "Bg", "relative_intensity": null, "raman_active": true, "kinetic_energy": "O 91%", "motion": "stretches Mo–O"}, {"frequency_cm-1": 695, "symmetry": "Au (∥ b)", "relative_intensity": 0, "raman_active": false, "kinetic_energy": "O 89%", "motion": "stretches Mo–O"}, {"frequency_cm-1": 708, "symmetry": "Ag", "relative_intensity": null, "raman_active": true, "kinetic_energy": "O 89%", "motion": "stretches Mo–O"}, {"frequency_cm-1": 709, "symmetry": "Bu (⊥ b)", "relative_intensity": 0, "raman_active": false, "kinetic_energy": "O 94%", "motion": "stretches Mo–O"}, {"frequency_cm-1": 712, "symmetry": "Bg", "relative_intensity": null, "raman_active": true, "kinetic_energy": "O 90%", "motion": "stretches Mo–O"}, {"frequency_cm-1": 742, "symmetry": "Ag", "relative_intensity": null, "raman_active": true, "kinetic_energy": "O 90%", "motion": "stretches Mo–O"}, {"frequency_cm-1": 748, "symmetry": "Au (∥ b)", "relative_intensity": 1, "raman_active": false, "kinetic_energy": "O 93%", "motion": "stretches Mo–O"}, {"frequency_cm-1": 771, "symmetry": "Bu (⊥ b)", "relative_intensity": 7, "raman_active": false, "kinetic_energy": "O 91%", "motion": "stretches Mo–O"}, {"frequency_cm-1": 772, "symmetry": "Ag", "relative_intensity": null, "raman_active": true, "kinetic_energy": "O 91%", "motion": "stretches Mo–O"}, {"frequency_cm-1": 773, "symmetry": "Au (∥ b)", "relative_intensity": 0, "raman_active": false, "kinetic_energy": "O 92%", "motion": "stretches Mo–O"}, {"frequency_cm-1": 792, "symmetry": "Bg", "relative_intensity": null, "raman_active": true, "kinetic_energy": "O 90%", "motion": "stretches Mo–O"}, {"frequency_cm-1": 799, "symmetry": "Au (∥ b)", "relative_intensity": 5, "raman_active": false, "kinetic_energy": "O 92%", "motion": "stretches Mo–O"}, {"frequency_cm-1": 805, "symmetry": "Bu (⊥ b)", "relative_intensity": 3, "raman_active": false, "kinetic_energy": "O 93%", "motion": "stretches Mo–O"}, {"frequency_cm-1": 809, "symmetry": "Bg", "relative_intensity": null, "raman_active": true, "kinetic_energy": "O 91%", "motion": "stretches Mo–O"}, {"frequency_cm-1": 833, "symmetry": "Ag", "relative_intensity": null, "raman_active": true, "kinetic_energy": "O 92%", "motion": "stretches Mo–O"}, {"frequency_cm-1": 839, "symmetry": "Au (∥ b)", "relative_intensity": 18, "raman_active": false, "kinetic_energy": "O 89%", "motion": "stretches Mo–O"}, {"frequency_cm-1": 847, "symmetry": "Bu (⊥ b)", "relative_intensity": 3, "raman_active": false, "kinetic_energy": "O 88%", "motion": "stretches Mo–O"}, {"frequency_cm-1": 853, "symmetry": "Bg", "relative_intensity": null, "raman_active": true, "kinetic_energy": "O 88%", "motion": "stretches Mo–O"}, {"frequency_cm-1": 858, "symmetry": "Bu (⊥ b)", "relative_intensity": 7, "raman_active": false, "kinetic_energy": "O 88%", "motion": "stretches Mo–O"}, {"frequency_cm-1": 868, "symmetry": "Au (∥ b)", "relative_intensity": 5, "raman_active": false, "kinetic_energy": "O 87%", "motion": "stretches Mo–O"}, {"frequency_cm-1": 869, "symmetry": "Bg", "relative_intensity": null, "raman_active": true, "kinetic_energy": "O 87%", "motion": "stretches Mo–O"}, {"frequency_cm-1": 873, "symmetry": "Ag", "relative_intensity": null, "raman_active": true, "kinetic_energy": "O 88%", "motion": "stretches Mo–O"}, {"frequency_cm-1": 882, "symmetry": "Au (∥ b)", "relative_intensity": 7, "raman_active": false, "kinetic_energy": "O 90%", "motion": "stretches Mo–O"}, {"frequency_cm-1": 883, "symmetry": "Bu (⊥ b)", "relative_intensity": 0, "raman_active": false, "kinetic_energy": "O 91%", "motion": "stretches Mo–O"}, {"frequency_cm-1": 883, "symmetry": "Bg", "relative_intensity": null, "raman_active": true, "kinetic_energy": "O 91%", "motion": "stretches Mo–O"}, {"frequency_cm-1": 884, "symmetry": "Ag", "relative_intensity": null, "raman_active": true, "kinetic_energy": "O 89%", "motion": "stretches Mo–O"}, {"frequency_cm-1": 889, "symmetry": "Bg", "relative_intensity": null, "raman_active": true, "kinetic_energy": "O 88%", "motion": "stretches Mo–O"}, {"frequency_cm-1": 889, "symmetry": "Ag", "relative_intensity": null, "raman_active": true, "kinetic_energy": "O 88%", "motion": "stretches Mo–O"}, {"frequency_cm-1": 889, "symmetry": "Bu (⊥ b)", "relative_intensity": 0, "raman_active": false, "kinetic_energy": "O 89%", "motion": "stretches Mo–O"}, {"frequency_cm-1": 891, "symmetry": "Au (∥ b)", "relative_intensity": 3, "raman_active": false, "kinetic_energy": "O 89%", "motion": "stretches Mo–O"}, {"frequency_cm-1": 899, "symmetry": "Au (∥ b)", "relative_intensity": 23, "raman_active": false, "kinetic_energy": "O 94%", "motion": "stretches Mo–O"}, {"frequency_cm-1": 900, "symmetry": "Bu (⊥ b)", "relative_intensity": 3, "raman_active": false, "kinetic_energy": "O 93%", "motion": "stretches Mo–O"}, {"frequency_cm-1": 901, "symmetry": "Ag", "relative_intensity": null, "raman_active": true, "kinetic_energy": "O 95%", "motion": "stretches Mo–O"}, {"frequency_cm-1": 905, "symmetry": "Bg", "relative_intensity": null, "raman_active": true, "kinetic_energy": "O 93%", "motion": "stretches Mo–O"}, {"frequency_cm-1": 921, "symmetry": "Bu (⊥ b)", "relative_intensity": 8, "raman_active": false, "kinetic_energy": "O 97%", "motion": "stretches Mo–O"}, {"frequency_cm-1": 928, "symmetry": "Bg", "relative_intensity": null, "raman_active": true, "kinetic_energy": "O 96%", "motion": "stretches Mo–O"}, {"frequency_cm-1": 933, "symmetry": "Au (∥ b)", "relative_intensity": 1, "raman_active": false, "kinetic_energy": "O 95%", "motion": "stretches Mo–O"}, {"frequency_cm-1": 940, "symmetry": "Ag", "relative_intensity": null, "raman_active": true, "kinetic_energy": "O 93%", "motion": "stretches Mo–O"}]}, "ground_state": {"method": "r²SCAN+U", "program": "dft", "energy_above_hull_meV_per_atom": 0, "magnetic_order": "antiferromagnetic"}, "notes_on_the_results": {"notes": ["HSE06 gave no electronic permittivity. One of its runs stopped before its end. So PBEsol stood in for HSE06, with a U of 4.38 eV on Mo. In our tests PBEsol+U's value was 8 to 34% above HSE06's in seven magnets, and 81% in one with a narrow gap, so it doesn't compare well with another crystal's in HSE06.", "The Born charges, as means over directions and each element's atoms, are 6.79 for Mo and −2.36 for O. A line's dipole needn't follow from the mean Born charges, since their principal values run from 3.07 to 10.86 for Mo and from −10.56 to 0.28 for O.", "The remaining notes are on the crystal's structure and ground state.", "Where a spin is spread over several atoms, as here, the gap in r²SCAN+U was mostly from a tenth to nearly all of HSE06's in our tests."]}, "run_times": {"this_property": ["r²SCAN+U finite-difference Γ-point phonons with their ground state (62 atoms, 48 k-points, spin-polarised): 8.4 h on 16 vCPUs (Intel Xeon).", "r²SCAN+U single point with Berry-phase polarisation, 94 runs (62 atoms, 81 k-points, spin-polarised): 2.8 to 13 min each on 16 vCPUs, summing to 10 h.", "HSE06 single point (62 atoms, 12 k-points, spin-polarised): 7.5 min on 16 vCPUs (Intel Xeon).", "HSE06 DFPT permittivity and Born charges with their ground state, unfinished (62 atoms, 12 k-points, spin-polarised): 20 h on 32 vCPUs (Intel Xeon).", "PBEsol+U single point, 3 runs (62 atoms, spin-polarised): from 28 s (12 k-points) to 89 s (48 k-points) on 16 vCPUs (Intel Xeon), summing to 2.6 min.", "PBEsol+U search for the lowest filling of the orbitals (62 atoms, 4 k-points, spin-polarised, light settings): 2.2 min on 16 vCPUs (Intel Xeon).", "PBEsol+U single point with band energies, 3 runs (62 atoms, 48 k-points, spin-polarised): from 1.8 min (bands at 10 k-points) to 3.4 min (bands at 42 k-points) on 16 vCPUs, summing to 7.8 min.", "PBEsol+U DFPT permittivity and Born charges with their ground state (62 atoms, 48 k-points, further k-points of its own for the field's response, spin-polarised): 34 min on 16 vCPUs (Intel Xeon).", "Together these used 955 vCPU-hours."]}}